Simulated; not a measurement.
{"step": "Ru(C6H6)(tmm)* + O* → Ru(cyclo[CCHCHCHCHCH])(tmm)* + OH*", "abbreviations": {"tmm": "trimethylenemethane, C4H6", "C6H6": "benzene, C6H6"}, "face": "Ru(0001)", "about": "Part of a network of reactions for the thermal atomic layer deposition of Ru on itself. The slab was cut from the crystal at rev-vdW-DF2's lattice (a = 2.711, c = 4.276 Å), and is 6.4 Å thick, with its lowest 50% of atoms held. In rev-vdW-DF2's tests of this slab with Cl, CO and an adatom, a finer k-mesh than the energies' moved an energy of adsorption by up to 0.01 eV (0.5%), a wider cell (where the site was the same) by 0.01 eV (0.6%), and more held layers by 0.07 eV (3.3%), where the percentages are of those energies' mean size.", "method": "Plane-wave PAW DFT in our DFT code. rev-vdW-DF2 made the structures and vibrations, from starts that learned potentials proposed, and r²SCAN+rVV10, optB88-vdW and RPBE are single points on those structures. optB88-vdW is close kin to rev-vdW-DF2, so their agreement shows little, and RPBE has no dispersion, so it binds large fragments too weakly. A star marks what is adsorbed. Each fragment is alone in its cell on a clean face, where a film that grows is crowded and rough. Energies are electronic, with no zero-point energy unless they say so. The slab is Ru100, with its lowest 50 atoms held, in a cell of 1.59 nm² by 25 Å, with a dipole correction. Its k-mesh is 2×2 shifted for structures and 3×3 shifted for energies, which are extrapolated from a Gaussian smearing of 0.2 eV. Each energy had a search for lower electronic states. rev-vdW-DF2's also tested for a magnet, and the other methods have spin only where it found one. Wavenumbers are with the slab held still, so by the reduced mass the stretch of a bond to one of its atoms is too low, by up to about half where that atom is much the lighter. Reactants and products are each at their lowest found, and apart, from runs that aren't among those timed here. For a metal complex that any cycle doses, a whole silane, H2, O2, O3 and N2O, that is only among the forms in which it lands from the gas. Atoms count as bonded within 1.22 times the sum of their covalent radii plus 0.1 Å, and hollows of different stacking aren't told apart.", "search": "The learned potential PET-MAD began 18 scans and 40 guesses with the bonds half made, and refined the lowest, which it also tried at 24 other places. Another learned potential climbed from 32 copies of the lowest tops. DFT tried 3 of the lowest paths, and a lower one may exist. Moves between sites and conformers are taken to be faster than the step. One calculator jumped between all these structures, which is the likely cause of any warning on its trajectory's energy.", "known_errors": ["Against 15 barriers of small molecules on Ru, Rh, Ir and NiAl, derived from measurements (three are those of functionals that match molecular beams, one of them RPBE), the mean absolute error was 0.41 eV (46% of the mean size) in rev-vdW-DF2, 0.50 (55%) in r²SCAN+rVV10, 0.35 (39%) in optB88-vdW and 0.16 (18%) in RPBE. On average rev-vdW-DF2 put the 7 from the gas 0.56 eV (77%) too low, the 5 splittings on the surface 0.29 eV (31%) too low and the 3 recombinations 0.28 eV (22%) too high. In rev-vdW-DF2, 29 differences between them of over 0.2 eV (0.87 on average) were 58% off, and 86% had the right sign. So rev-vdW-DF2 missed our pass mark (0.2 eV and 25%, with differences under 50% off and 85% right in sign). RPBE met it. Trends between faces are barely tested. No measured case had a halogen, a precursor or a large ligand, or was on Mo or a silicide.", "In all 26 whole reactions that were checked against tabulated enthalpies (of metal halides, carbonyls and RuO₄), all four methods put the way from the gaseous precursor to the film too far uphill, by a mean 1.6 to 1.9 eV a molecule (47% to 57% of the mean size). Their spread doesn't show this error, and how it's shared among the steps is unknown.", "A random 162 steps were searched again on PET-MAD alone, about three times as hard and from another seed. In rev-vdW-DF2 its top was over 0.1 eV lower (about 14% of a typical barrier) in 24, and that much higher in 11. Only 10 of the lower ones were converged saddles that lead to the products, and those were at most 0.5 eV lower.", "As a test of the program alone, VASP made r²SCAN+rVV10 single points on the same structures for 1099 steps of smaller fragments without spin. Its barriers differed from our DFT code's by a mean 0.004 eV (0.6% of their mean size), and by at most 0.03."], "outcome": "The top is a saddle that was converged on DFT's forces, with a negative curvature along its mode. DFT relaxations from its two sides gave the structures before and after it. Those could stop at 0.05 eV/Å, so either may be a shelf and no true minimum.", "top_above_the_reactants_eV": {"rev-vdW-DF2": 1.54, "r²SCAN+rVV10": 1.64, "optB88-vdW": 1.59, "RPBE": 1.56, "range": "0.10 eV, 6% of their mean size (0.10 eV without RPBE)"}, "reaction_energy_eV": {"rev-vdW-DF2": -2.45, "r²SCAN+rVV10": -2.75, "optB88-vdW": -2.17, "RPBE": -1.28, "range": "1.47 eV, 68% of their mean size (0.58 eV without RPBE)", "signs": "agree"}, "rates": {"about": "By transition-state theory, at kT/h over the highest in free energy of the top and the two sides, with no tunnelling, diffusion or count of equivalent paths. Where two fragments meet, a constant is per site, and is to be multiplied by both coverages. The adsorbate's atoms vibrate harmonically on a rigid slab, with imaginary modes and those under 50 cm⁻¹ raised to that, which understates the entropy of what is loosely bound.", "°C": [200, 300, 400], "forward": {"rev-vdW-DF2_zero_point_change_to_the_top_eV": -0.14, "rev-vdW-DF2_prefactor_over_the_top_at_300_°C_per_s": "2.1e+12", "log10_rate_constant_per_s": {"rev-vdW-DF2": [-2.7, 0.0, 1.8], "r²SCAN+rVV10": [-3.7, -0.9, 1.1], "optB88-vdW": [-3.2, -0.4, 1.5], "RPBE": [-2.9, -0.2, 1.7], "range": [1.0, 0.9, 0.7], "range_without_RPBE": [1.0, 0.9, 0.7]}}, "backward": {"rev-vdW-DF2_zero_point_change_to_the_top_eV": 0.05, "rev-vdW-DF2_prefactor_over_the_top_at_300_°C_per_s": "5.5e+13", "log10_rate_constant_per_s": {"rev-vdW-DF2": [-29.3, -21.8, -16.5], "r²SCAN+rVV10": [-33.6, -25.3, -19.5], "optB88-vdW": [-26.8, -19.7, -14.8], "RPBE": [-17.1, -11.7, -7.9], "range": [16.5, 13.6, 11.6], "range_without_RPBE": [6.8, 5.6, 4.7]}}}, "in_rev-vdW-DF2": {"apart": {"Ru(C6H6)(tmm)*": "C to 1 Ru (×3)", "O*": "O to 3 Ru", "Ru(cyclo[CCHCHCHCHCH])(tmm)*": "Ru to 4 Ru; C to 1 Ru (×6); C to 2 Ru; H to 1 Ru (×2); C to 3 Ru", "OH*": "O to 3 Ru"}, "along_the_path": {"before": {"eV_against_the_top_on_the_structures_mesh": -1.6, "parting_C20–H21_Å": 1.09, "forming_H21–O24_Å": 2.55, "bonded": "C to 1 Ru (×3); O to 3 Ru"}, "top": {"eV_against_the_top_on_the_structures_mesh": 0.0, "parting_C20–H21_Å": 1.6, "forming_H21–O24_Å": 1.1, "bonded": "C to 1 Ru (×3); O to 2 Ru"}, "after": {"eV_against_the_top_on_the_structures_mesh": -0.31, "parting_C20–H21_Å": 3.03, "forming_H21–O24_Å": 0.98, "bonded": "C to 1 Ru (×3); C to 3 Ru; O to 2 Ru"}}, "at_the_top": {"bonds_to_the_slab_Å": {"C12–Ru(s)": [2.29], "C16–Ru(s)": [2.29], "C20–Ru(s)": [2.12], "O24–Ru(s)": [2.09, 2.09]}, "own_bonds_Å": {"Ru1–C2": 2.17, "Ru1–C5": 2.03, "C2–C5": 1.44, "Ru1–C6": 2.17, "C5–C6": 1.44, "Ru1–C9": 2.18, "C5–C9": 1.44, "Ru1–C12": 2.32, "Ru1–C14": 2.19, "C12–C14": 1.45, "Ru1–C16": 2.32, "C14–C16": 1.45, "Ru1–C18": 2.25, "C16–C18": 1.46, "Ru1–C20": 2.28, "C18–C20": 1.46, "Ru1–C22": 2.25, "C12–C22": 1.46, "C20–C22": 1.46}, "bader_charge_e": -0.84, "bader_charges_e": {"Ru1": 0.71, "C2": -0.13, "C5": -0.06, "C6": -0.13, "C9": -0.13, "C12": -0.18, "C14": -0.11, "C16": -0.18, "C18": -0.16, "C20": -0.34, "C22": -0.16, "O24": -1.0}, "work_function_eV": {"clean": 5.29, "with_it": 4.45}, "d_band_centre_of_the_bonded_atoms_when_clean_eV": -1.46, "largest_move_of_a_slab_atom_Å": 0.07, "wavenumbers_cm-1": "343i 35 44 74 86 103 107 128 171 181 241 256 260 303 364 366 390 409 410 428 447 469 524 561 605 741 744 751 757 762 785 789 860 871 884 888 890 902 910 932 935 940 951 978 1010 1011 1062 1089 1131 1203 1252 1296 1307 1331 1332 1358 1372 1445 1446 1448 1456 2907 2910 3035 3036 3040 3063 3074 3076 3122 3124 3125", "structure_Å": "Ru1 0.00 0.00 4.00; C2 -0.15 -1.48 5.57; H3 -1.07 -2.06 5.52; H4 0.76 -2.06 5.73; C5 -0.20 -0.11 6.01; C6 -1.37 0.61 5.57; H7 -2.33 0.09 5.52; H8 -1.41 1.68 5.72; C9 1.03 0.60 5.82; H10 1.98 0.08 5.98; H11 1.05 1.68 5.98; C12 1.48 -0.61 2.32; H13 2.36 -1.16 2.65; C14 1.42 0.82 2.55; H15 2.35 1.35 2.80; C16 0.21 1.58 2.32; H17 0.17 2.62 2.65; C18 -1.03 0.83 2.18; H19 -1.98 1.38 2.30; C20 -1.08 -0.62 2.09; H21 -2.47 -1.42 2.05; C22 0.20 -1.31 2.18; H23 0.20 -2.40 2.30; O24 -3.35 -1.93 1.63; Ru(s) 1.64 -0.65 0.04; Ru(s) 0.26 1.74 0.04; Ru(s) -1.11 -0.64 -0.02; Ru(s) -3.82 -0.68 0.03; Ru(s) -2.50 -2.97 0.03"}}, "notes": ["Ru(C6H6)(tmm)* is taken as it lands from the gas, with no full bond from its Ru to the slab. A form with one may be much lower, and may be the one in which it lands on another face.", "Whatever has over nine atoms other than H is in a wider cell than the rest. Each energy is taken against its own cell's clean slab."], "doubts": ["Some of these results are doubtful; see the notes after them."], "notes_on_the_results": {"doubts": ["Ru(cyclo[CCHCHCHCHCH])(tmm)* has a ring that lies on the slab, and holds its Ru by only one carbon, so it's well on the way to splitting."]}, "run_times": ["a search for a fragment's poses with the learned potential PET-MAD (123 atoms): 1,322 s on 16 vCPUs (AMD EPYC).", "a search for a step's saddles with the learned potential PET-MAD (124 atoms): 2,984 s on 16 vCPUs (AMD EPYC).", "rev-vdW-DF2 search for a saddle and its ends in our DFT code, with the learned potential PET-MAD choosing the steps (124 atoms): 3,419 s on 16 vCPUs (AMD EPYC).", "rev-vdW-DF2 relaxation of a slab in our DFT code (100 atoms): 82 s on 16 vCPUs (AMD EPYC).", "rev-vdW-DF2 single point on a slab in our DFT code, with a search for lower electronic states, 3 runs (100 to 124 atoms): 47 to 1,462 s each on 16 vCPUs (AMD EPYC).", "r²SCAN+rVV10 single point on a slab in our DFT code, with a search for lower electronic states, 2 runs (100 to 124 atoms): 266 to 700 s each on 16 vCPUs (AMD EPYC).", "optB88-vdW single point on a slab in our DFT code, with a search for lower electronic states, 2 runs (100 to 124 atoms): 78 to 179 s each on 16 vCPUs (AMD EPYC).", "RPBE single point on a slab in our DFT code, with a search for lower electronic states, 2 runs (100 to 124 atoms): 54 to 156 s each on 16 vCPUs (AMD EPYC).", "searches for saddles and their ends with a learned potential, and not DFT (124 atoms): 24 s on one shared H100.", "rev-vdW-DF2 force constants of an adsorbate by finite differences in our DFT code, 4 runs (124 atoms): 1,782 to 2,170 s each on 16 vCPUs (AMD EPYC)."]}